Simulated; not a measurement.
{"formula": "BiSiSe3", "space_group": "R-3", "property": "point defect", "of": {"defect": "S on Se's site"}, "method": {"name": "r²SCAN+rVV10 supercell at one k-point, searched from several starting structures in PBEsol, corrected for its size, and set against HSE06's band edges", "program": "VASP 6.6.1, with our DFT code for the band edges and the permittivity, and pydefect 0.10.1 for the correction"}, "notes": ["Charges from +2 to −2 were calculated, in a supercell of 50 atoms whose images lie 10.4 Å apart. There, at one mean-value k-point, away from Γ, VASP relaxed 17 defect structures with PBEsol, and then, with r²SCAN+rVV10, the best at each charge that the defect held. A relaxation stops, often at its first step in the second functional, once it is predicted to gain under 4 meV more in the first or 8 meV in the second, and that gain is counted. One that runs out of steps may have up to 50 meV left. The size correction (after Kumagai and Oba) uses a static permittivity of 7 to 29 by axis.", "An electron that might trap itself beside it wasn't sought. Only the nearest neighbours are listed, so longer bonds may be left out.", "The remaining notes are on the crystal's structure and ground state.", "The ground state's two gaps alone don't show whether spin–orbit coupling has inverted the bands.", "Without spin–orbit coupling, the gap in r²SCAN+rVV10 of a compound of Pb, Bi or Po can be far wider than the real one, as it is in PbTe and Bi₂Te₃.", "With spin–orbit coupling a gap in r²SCAN+rVV10 is usually too narrow, unless the bands are inverted, so it needn't be nearer the real one than the gap without."], "caution": "Some of these results are doubtful; see the notes after them.", "structure": {"cell": {"a": 6.797, "c": 20.546}, "sites": [["Bi", "6c", 0, 0, 0.1671], ["Si", "6c", 0, 0, 0.4442], ["Se", "18f", 0.0018, 0.3207, 0.5908]], "relaxed_in": "r²SCAN+rVV10", "starting_structure": "a guess, made by putting other elements into another crystal's structure, and relaxing or resizing it with learned potentials"}, "values": {"host_band_gap_eV": 1.3, "stable_charges": [0], "further_charges_may_be_stable": true, "transition_levels": [], "formation_energy_with_fermi_level_at_valence_band_top_eV": {"0": 0.19}, "formation_energy_with_fermi_level_in_mid_gap_eV": 0.19, "growth_for_these_energies": {"favours_the_defect": "most", "chemical_potentials_from_elements_at_0_K_eV": {"S": -1.03, "Se": -0.73}, "in_equilibrium_with": ["elemental Bi", "solid Bi₂Se₃ from the Materials Project", "solid SiS₂ from the Materials Project"]}}, "ground_state": {"method": "r²SCAN+rVV10", "program": "our DFT code", "energy_above_hull_meV_per_atom": 0, "magnetic_order": "none"}, "notes_on_the_results": {"notes": ["Aligned by the mean electrostatic potential, HSE06's valence-band top lies 0.16 eV below r²SCAN+rVV10's, and its conduction-band bottom 0.10 eV above r²SCAN+rVV10's, whose gap is 1.04 eV with the supercell's settings. These values leave out spin–orbit coupling, which narrows the ground state's gap by 0.52 eV. Unless it is said below, a deep level stays put while those edges move, so its depth changes by that edge's shift.", "At a charge of 0, it has 1 Si at 2.14 Å, where Se had 1 Si at 2.29 Å. At a charge of −2, it has 1 Si at 2.14 Å, where Se had 1 Si at 2.29 Å.", "The following capture's numbers are only for information, and aren't settled, since the energy of one of its two charges isn't. At a charge of −2 the defect can capture a hole from the valence-band top, which frees 0.96 eV. The atoms then move, by 5.2 amu^½ Å in mass-weighted distance, and give 0.40 eV to phonons, so the emission peaks at 0.56 eV. By the forces that set off that motion, the phonons' mean energy is 18 meV, and so the Huang–Rhys factor is 23. That makes the band 0.20 eV wide at half its height in the cold, and 0.35 eV at 300 K. The two states' parabolas cross 0.20 eV up, which is the classical barrier to capture without light. Any error in HSE06's gap passes into these energies. This capture is at the level (−1/−2), 0.96 eV above the valence-band top and 0.34 eV below the conduction-band bottom. That isn't among the levels above, since the state at a charge of −1 misses being stable by 0.22 eV where it comes nearest. In that state, with one unpaired electron and 71% of the atoms' spin on two Bi and two Se, it has 1 Si at 2.14 Å, where Se had 1 Si at 2.29 Å. Stiff modes rule the phonons' mean energy, so the Huang–Rhys factor is a lower bound. In our tests in GaN, this method's emission peaks were 0.15 to 0.9 eV too low.", "The last two electrons at a charge of −2 were also put into the perfect crystal, with their distortion, and relaxed as the defect was. Their level there is 1.28 eV above the valence-band top. The defect's own level can't be set directly against that, since its size correction puts the whole charge at the guest. With the guest and the pair corrected as two point charges instead, the defect binds each electron about as deeply as the perfect crystal does. The crystal may also hold a deeper pair of another kind, which wasn't sought.", "At a charge of −2 the last two electrons are bound hardly more deeply, if at all, than a pair that the perfect crystal holds by itself. So they may well be the host's, and that charge isn't counted. Whether a charge more negative than 0 is stable isn't known, since that turns on an energy that this method can't give.", "These numbers aren't settled, and are only for information. With the Fermi level at the valence-band top, the formation energy came out at 1.60 eV at a charge of −1 and 2.56 eV at −2. Counted from the valence-band top, the runs put the level (0/−2) at 1.19 eV.", "With the Fermi level at the valence-band top, the formation energy is 2.28 eV at a charge of +2. By these runs that charge is never stable, and in a larger cell the defect may not keep it."], "on_the_method": {"known_error": "This sort of defect wasn't checked systematically, but donors' levels deeper than 0.1 eV were 0.4 eV from measured ones on average, and anion vacancies' 0.6 eV; formation energies were 0.5 eV off for Schottky and Frenkel pairs, nearly all in halides, and a like calculation of neutral oxygen vacancies was 0.8 eV off."}}, "run_times": {"this_property": ["Our DFT code, r²SCAN single point, 2 runs (10 atoms): 10 s (50 k-points) and 22 s (196 k-points) on 4 vCPUs (Intel Xeon).", "Our DFT code, r²SCAN single point with band energies, 2 runs (10 atoms, 50 k-points): 9 s (bands at 3 k-points) and 19 s (bands at 36 k-points) on 4 vCPUs.", "Our DFT code, HSE06 single point with band energies (10 atoms, 4×4×4 k-mesh, bands at 1 k-point): 2.0 min on 16 vCPUs (Intel Xeon).", "Our DFT code, r²SCAN single point with band energies (10 atoms, 81 k-points, bands at 4 k-points): 10 s on 4 vCPUs (Intel Xeon).", "Our DFT code, r²SCAN DFPT Γ-point phonons, permittivity and Born charges with their ground state (10 atoms, 98 k-points, further k-points of its own for the field's response): 97 s on 16 vCPUs (Intel Xeon).", "pydefect, finite-size charge corrections, 20 runs: 2 to 4 s each on 4 vCPUs, summing to 55 s.", "Its runs, timed or not, include those on the perfect crystal, and any on an element, but not those behind its hull of competing phases."]}}